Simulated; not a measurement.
{"formula": "UAl3", "space_group": "Pm-3m", "property": "optical response and colour of a metal", "method": {"name": "r²SCAN", "program": "dft", "known_error": "In our tests on 21 metals, its reflectance near 633 nm missed the measured one by 4 percentage points in the median, but by 19 to 28 in copper, TiN and AuAl₂, and in an earlier test by 38 in VN."}, "notes": ["The spectrum is that of independent particles, without local fields or spin–orbit coupling. The free electrons' damping isn't calculated, but taken as 0.1 eV. The transitions between bands are smeared by 0.1 eV, and their lifetimes, which would smooth peaks and dips, are left out.", "A reflectance is a flat surface's at normal incidence, and the colour is that of its mirror reflection in daylight. They and ε are means over polarisations. The film is free-standing and has that mean ε, and the sunlight is AM1.5G. The sphere is far smaller than the wavelength, and a value for a range is a mean over photon energy. The dip is the lowest clear local minimum from 390 to 750 nm, and its place is only rough.", "These are the figures of the magnetic order that is given, and can change much with that order. The plasma energy and colour can be far off if the moments are false. Correlation, which makes the electrons of a narrow f band heavier, is left out, so the real plasma energies are probably lower. r²SCAN misplaces the f levels of uranium, so the transitions from or to them are unreliable.", "The lowest plasmon is taken as the first energy at which ε₁ rises through zero with an ε₂ under 2, or under 5 if that zero is sharp. The strongest peak of energy loss can lie far higher. Over 8 eV ε₁ often grazes zero, so the plasmon can be many eV wide, and another zero could have counted. Its energy hasn't been tested against measurement.", "The remaining notes are on the crystal's structure and ground state.", "A partly filled 5f shell has several states in r²SCAN, and a calculation can end in one that is up to 0.1 eV per atom above the lowest, with another gap and another ranking of the magnetic orders. In our tests, r²SCAN's volumes for metals with moments on uranium ran from 4% too small to 7% too large.", "DFT can miss strong correlation in the 5f bands of uranium, so the real states at the Fermi level may be quite different.", "r²SCAN can give a metal moments that are too large, or that the real one lacks, and can choose the wrong order."], "caution": "The crystal's structure or ground state is in some doubt; see the notes after the results.", "values": {"unscreened_plasma_energy_of_free_electrons_eV": 4.92, "lowest_plasmon_eV": 15.42, "interband_onset_eV": null, "reflectance_percent": {"450 nm": 59, "550 nm": 52, "633 nm": 54, "650 nm": 56}, "permittivity_at_633_nm": {"ε1": -1.1, "ε2": 19}, "dip_in_reflectance": {"wavelength_nm": 390, "reflectance_percent": 51}, "interband_ε2": {"0.5 eV": 20, "0.75 eV": 31, "1 eV": 41, "1.25 eV": 29, "1.5 eV": 24, "2 eV": 18, "3 eV": 14, "5 eV": 9.4}, "plasmonic_quality_−ε1/ε2_at_633_nm": 0.06, "colour_CIELAB": {"L*": 77, "a*": 3, "b*": -5, "C*": 6}, "sunlight_absorbed_by_an_opaque_piece_percent": 41, "daylight_through_a_10_nm_film_percent": 23, "absorption_of_a_small_sphere_in_water_um2_per_um3": {"400 to 700 nm": 14, "700 to 1350 nm": 5.1}, "mean_interband_ε2_from_800_to_2500_nm": 31}, "structure": {"cell": {"a": 4.288}, "sites": [["U", "1a", 0, 0, 0], ["Al", "3c", 0, 0.5, 0.5]], "relaxed_in": "r²SCAN", "starting_structure": "a calculated one from the Materials Project"}, "ground_state": {"method": "r²SCAN", "program": "dft", "energy_above_hull_meV_per_atom": 0, "magnetic_order": "antiferromagnetic"}, "notes_on_the_results": {"notes": ["The mean ε₁ first rises through zero at 0.79 eV, but with an ε₂ of 39 that is too damped to count as a plasmon. The lowest zero that is sharp, or has little loss, is the plasmon at 15.42 eV.", "Up to 8 eV, the mean ε₂ of the transitions between bands has local peaks of 42 at 1.0 eV and 12 at 4.5 eV. It is already over 1 at 0.3 eV, the lowest energy that is looked at, so no onset is given. A clear window, in which it stays under 1 just above the plasmon, is looked for only where the plasmon lies under 5 eV.", "Between 0.5 and 5 eV, a small sphere of it in water absorbs with its most prominent peak at 3.96 eV, where its cross-section for each volume is 45 μm² per μm³ and ε is −1.3 + 8.9i. By 5 eV that cross-section has risen further, to 55. The sphere's plasmon needs ε₁ near −3.5 and a small ε₂.", "The remaining notes are on the crystal's structure and ground state.", "The ground state's moments on uranium are the spins alone, without the orbital moments that spin–orbit coupling brings. The real moments on uranium, and their order, may be quite different, and in many such metals they vanish."]}, "run_times": {"this_property": ["r²SCAN single point with independent-particle optics (8 atoms, 8×8×8 k-mesh, 70 empty bands, spin-polarised): 5.0 min on 4 vCPUs (AMD EPYC)."]}}